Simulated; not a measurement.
{"series": "Responses to fields and strains: Fluorite oxides, in a cell of 32 formula units, as a (001) film at -2% strain", "what_changes": "the host", "about": "These values are gathered from the members' own records, and the series may have further members that aren't given here. A pair of members is compared in the methods that have both. The methods disagree on it if two put it in opposite orders, each by more than any stated margin, and it's otherwise too close to tell if one is within that margin. Signs are counted likewise. A percentage is null where the mean size is within the margin. Agreement between methods doesn't show that they're right.", "quantities": [{"quantity": "the polar phase's static permittivity normal to the film", "methods_and_checks": ["DFT, for one domain at 0 K, from structures that the learned potential PET-MAD proposed. Each functional has its own relaxations. Against measurements, the static permittivity of stress-free cells in r²SCAN+rVV10 had errors of −31 to +145% (8 values) in HfO2 and its alloys and −11 to +27% (6 values) in ZrO2 and its alloys."], "members": [{"member": "Hf0.5Zr0.5O2", "r²SCAN+rVV10": 22.9, "r²SCAN": 23.4, "PBEsol": 23.7, "LDA": 22.4}, {"member": "HfO2", "r²SCAN+rVV10": 20.4, "r²SCAN": 20.9, "PBEsol": 21.3, "LDA": 20.2}, {"member": "ZrO2", "r²SCAN+rVV10": 25.7, "r²SCAN": 26.4, "PBEsol": 26.4, "LDA": 24.9}], "agreement": {"margin": 0.2, "all methods": {"on_each_member's_sign": {"agree": 3, "disagree": 0}, "on_each_pair's_order": {"agree": 3, "disagree": 0}}, "r²SCAN against r²SCAN+rVV10": {"on_each_member's_sign": {"agree": 3, "disagree": 0}, "on_each_pair's_order": {"agree": 3, "disagree": 0}, "mean_difference": 0.567, "mean_absolute_difference_as_percent_of_the_mean_size": 2.5, "mean_absolute_difference_in_changes_between_members_as_percent_of_their_mean_size": 3.8}, "PBEsol against r²SCAN+rVV10": {"on_each_member's_sign": {"agree": 3, "disagree": 0}, "on_each_pair's_order": {"agree": 3, "disagree": 0}, "mean_difference": 0.8, "mean_absolute_difference_as_percent_of_the_mean_size": 3.5, "mean_absolute_difference_in_changes_between_members_as_percent_of_their_mean_size": 3.8}, "LDA against r²SCAN+rVV10": {"on_each_member's_sign": {"agree": 3, "disagree": 0}, "on_each_pair's_order": {"agree": 3, "disagree": 0}, "mean_difference": -0.5, "mean_absolute_difference_as_percent_of_the_mean_size": 2.2, "mean_absolute_difference_in_changes_between_members_as_percent_of_their_mean_size": 11.3}}}, {"quantity": "the polar phase's e33, in C/m²", "methods_and_checks": ["DFT, for one domain at 0 K, from structures that the learned potential PET-MAD proposed. Each functional has its own relaxations. Signs are for an axis along the polarisation, as counted from the fluorite structure. This quantity wasn't checked against measurements in HfO2 or ZrO2."], "members": [{"member": "Hf0.5Zr0.5O2", "r²SCAN+rVV10": -0.9, "r²SCAN": -0.71, "PBEsol": -0.82, "LDA": -1.05}, {"member": "HfO2", "r²SCAN+rVV10": -0.82, "r²SCAN": -0.65, "PBEsol": -0.75, "LDA": -0.92}, {"member": "ZrO2", "r²SCAN+rVV10": -0.98, "r²SCAN": -0.76, "PBEsol": -0.9, "LDA": -1.19}], "agreement": {"margin": 0.015, "all methods": {"on_each_member's_sign": {"agree": 3, "disagree": 0}, "on_each_pair's_order": {"agree": 3, "disagree": 0}}, "r²SCAN against r²SCAN+rVV10": {"on_each_member's_sign": {"agree": 3, "disagree": 0}, "on_each_pair's_order": {"agree": 3, "disagree": 0}, "mean_difference": 0.193, "mean_absolute_difference_as_percent_of_the_mean_size": 21.5, "mean_absolute_difference_in_changes_between_members_as_percent_of_their_mean_size": 31.3}, "PBEsol against r²SCAN+rVV10": {"on_each_member's_sign": {"agree": 3, "disagree": 0}, "on_each_pair's_order": {"agree": 3, "disagree": 0}, "mean_difference": 0.0767, "mean_absolute_difference_as_percent_of_the_mean_size": 8.5, "mean_absolute_difference_in_changes_between_members_as_percent_of_their_mean_size": 6.3}, "LDA against r²SCAN+rVV10": {"on_each_member's_sign": {"agree": 3, "disagree": 0}, "on_each_pair's_order": {"agree": 3, "disagree": 0}, "mean_difference": -0.153, "mean_absolute_difference_as_percent_of_the_mean_size": 17.0, "mean_absolute_difference_in_changes_between_members_as_percent_of_their_mean_size": 68.7}}}, {"quantity": "the polar phase's d33 with its plane clamped, in pm/V", "methods_and_checks": ["DFT, for one domain at 0 K, from structures that the learned potential PET-MAD proposed. Each functional has its own relaxations. Signs are for an axis along the polarisation, as counted from the fluorite structure. This quantity wasn't checked against measurements in HfO2 or ZrO2."], "members": [{"member": "Hf0.5Zr0.5O2", "r²SCAN+rVV10": -2.13, "r²SCAN": -1.66, "PBEsol": -2.01, "LDA": -2.47}, {"member": "HfO2", "r²SCAN+rVV10": -1.87, "r²SCAN": -1.47, "PBEsol": -1.77, "LDA": -2.09}, {"member": "ZrO2", "r²SCAN+rVV10": -2.43, "r²SCAN": -1.87, "PBEsol": -2.28, "LDA": -2.91}], "agreement": {"margin": 0.05, "all methods": {"on_each_member's_sign": {"agree": 3, "disagree": 0}, "on_each_pair's_order": {"agree": 3, "disagree": 0}}, "r²SCAN against r²SCAN+rVV10": {"on_each_member's_sign": {"agree": 3, "disagree": 0}, "on_each_pair's_order": {"agree": 3, "disagree": 0}, "mean_difference": 0.477, "mean_absolute_difference_as_percent_of_the_mean_size": 22.2, "mean_absolute_difference_in_changes_between_members_as_percent_of_their_mean_size": 28.6}, "PBEsol against r²SCAN+rVV10": {"on_each_member's_sign": {"agree": 3, "disagree": 0}, "on_each_pair's_order": {"agree": 3, "disagree": 0}, "mean_difference": 0.123, "mean_absolute_difference_as_percent_of_the_mean_size": 5.8, "mean_absolute_difference_in_changes_between_members_as_percent_of_their_mean_size": 8.9}, "LDA against r²SCAN+rVV10": {"on_each_member's_sign": {"agree": 3, "disagree": 0}, "on_each_pair's_order": {"agree": 3, "disagree": 0}, "mean_difference": -0.347, "mean_absolute_difference_as_percent_of_the_mean_size": 16.2, "mean_absolute_difference_in_changes_between_members_as_percent_of_their_mean_size": 46.4}}}, {"quantity": "the tetragonal phase's static permittivity normal to the film, with its fourfold axis along the film's normal", "methods_and_checks": ["DFT, for one domain at 0 K, from structures that the learned potential PET-MAD proposed. Each functional has its own relaxations. Against measurements, the static permittivity of stress-free cells in r²SCAN+rVV10 had errors of −31 to +145% (8 values) in HfO2 and its alloys and −11 to +27% (6 values) in ZrO2 and its alloys."], "members": [{"member": "Hf0.5Zr0.5O2", "r²SCAN+rVV10": 17.3, "r²SCAN": 17.2, "PBEsol": 18.5, "LDA": 18.8}, {"member": "HfO2", "r²SCAN+rVV10": 16.5, "r²SCAN": 16.4, "PBEsol": 17.6, "LDA": 17.8}], "agreement": {"margin": 0.2, "all methods": {"on_each_member's_sign": {"agree": 2, "disagree": 0}, "on_each_pair's_order": {"agree": 1, "disagree": 0}}, "r²SCAN against r²SCAN+rVV10": {"on_each_member's_sign": {"agree": 2, "disagree": 0}, "on_each_pair's_order": {"agree": 1, "disagree": 0}, "mean_difference": -0.1, "mean_absolute_difference_as_percent_of_the_mean_size": 0.6, "mean_absolute_difference_in_changes_between_members_as_percent_of_their_mean_size": 0.0}, "PBEsol against r²SCAN+rVV10": {"on_each_member's_sign": {"agree": 2, "disagree": 0}, "on_each_pair's_order": {"agree": 1, "disagree": 0}, "mean_difference": 1.15, "mean_absolute_difference_as_percent_of_the_mean_size": 6.8, "mean_absolute_difference_in_changes_between_members_as_percent_of_their_mean_size": 12.5}, "LDA against r²SCAN+rVV10": {"on_each_member's_sign": {"agree": 2, "disagree": 0}, "on_each_pair's_order": {"agree": 1, "disagree": 0}, "mean_difference": 1.4, "mean_absolute_difference_as_percent_of_the_mean_size": 8.3, "mean_absolute_difference_in_changes_between_members_as_percent_of_their_mean_size": 25.0}}}, {"quantity": "the monoclinic phase's static permittivity normal to the film, with its long axis (when stress-free) along the film's normal and its twofold axis in the film's plane", "methods_and_checks": ["DFT, for one domain at 0 K, from structures that the learned potential PET-MAD proposed. Each functional has its own relaxations. Against measurements, the static permittivity of stress-free cells in r²SCAN+rVV10 had errors of −31 to +145% (8 values) in HfO2 and its alloys and −11 to +27% (6 values) in ZrO2 and its alloys."], "members": [{"member": "Hf0.5Zr0.5O2", "r²SCAN+rVV10": 15.1, "r²SCAN": 15.4, "PBEsol": 15.6, "LDA": 14.9}, {"member": "HfO2", "r²SCAN+rVV10": 14.3, "r²SCAN": 14.5, "PBEsol": 14.9, "LDA": 14.2}, {"member": "ZrO2", "r²SCAN+rVV10": 16.0, "r²SCAN": 16.2, "PBEsol": 16.4, "LDA": 15.6}], "agreement": {"margin": 0.2, "all methods": {"on_each_member's_sign": {"agree": 3, "disagree": 0}, "on_each_pair's_order": {"agree": 3, "disagree": 0}}, "r²SCAN against r²SCAN+rVV10": {"on_each_member's_sign": {"agree": 3, "disagree": 0}, "on_each_pair's_order": {"agree": 3, "disagree": 0}, "mean_difference": 0.233, "mean_absolute_difference_as_percent_of_the_mean_size": 1.5, "mean_absolute_difference_in_changes_between_members_as_percent_of_their_mean_size": 5.9}, "PBEsol against r²SCAN+rVV10": {"on_each_member's_sign": {"agree": 3, "disagree": 0}, "on_each_pair's_order": {"agree": 3, "disagree": 0}, "mean_difference": 0.5, "mean_absolute_difference_as_percent_of_the_mean_size": 3.3, "mean_absolute_difference_in_changes_between_members_as_percent_of_their_mean_size": 11.8}, "LDA against r²SCAN+rVV10": {"on_each_member's_sign": {"agree": 3, "disagree": 0}, "on_each_pair's_order": {"agree": 3, "disagree": 0}, "mean_difference": -0.233, "mean_absolute_difference_as_percent_of_the_mean_size": 1.5, "mean_absolute_difference_in_changes_between_members_as_percent_of_their_mean_size": 17.6}}}]}